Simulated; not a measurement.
{"formula": "V4Al5", "space_group": "I4/mmm", "property": "Bader charges", "method": {"name": "r²SCAN, with Bader's analysis of the density", "program": "our DFT code", "known_error": "In our tests on over 100 crystals, our DFT code's and VASP's mean charges of an element differed by 0.01 e in the median, and by about 0.3 e at most, in perchlorates, where our DFT code's match a calculation with all the electrons."}, "notes": ["Sites are numbered by element in the order of the structure's list, and are given only where an element's atoms differ by 0.05 e or more.", "A Bader charge is not an oxidation state: in a salt it's usually smaller, and in an alloy it also counts how the atoms share the space.", "Our own script averages the atoms' charges, and gives any maximum of the density on a bond between two like atoms of a non-metal or metalloid to those atoms.", "Electrons between the atoms, as in an electride, count as an atom's unless the density has a maximum there.", "The remaining notes are on the crystal's structure and ground state.", "r²SCAN's large moments on V made several metals' volumes over 5% too large in our tests."], "caution": "The crystal's structure or ground state is in some doubt; see the notes after the results.", "values": {"mean_charges_e": {"V": 0.22, "Al": -0.17}, "charges_of_unlike_sites_e": {"Al1": -0.51, "Al2": -0.09}, "mean_basin_volumes_Å3": {"V": 14.2, "Al": 15.2}}, "structure": {"cell": {"a": 8.567, "c": 3.613}, "sites": [["V", "8i", 0.3253, 0, 0], ["Al", "2a", 0, 0, 0], ["Al", "8h", 0.331, 0.331, 0]], "relaxed_in": "r²SCAN", "starting_structure": "a calculated one from the Alexandria database"}, "ground_state": {"method": "r²SCAN", "program": "our DFT code", "energy_above_hull_meV_per_atom": 112, "magnetic_order": "antiferromagnetic"}, "notes_on_the_results": {"notes": ["The remaining notes are on the crystal's structure and ground state.", "Another structure of this formula, one from Alexandria in space group C2/m, lies 43 meV per atom below the crystal.", "Only some starts reach its moments, and DFT often gives such a metal moments that the real one lacks, so this one's may not be real.", "Against the structure on which the magnetic orders were first compared, the lowest one's relaxation strains the crystal by up to 1.4% and shifts atoms by up to 0.06 Å."]}, "run_times": {"this_property": ["Our DFT code, r²SCAN single point with Bader charges (9 atoms, 648 k-points, spin-polarised): 37 s on 16 vCPUs (Intel Xeon)."]}}